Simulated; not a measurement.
{"formula": "Sr2Pd3PtSi4", "space_group": "P-4m2", "property": "plasma frequency and Fermi velocity", "method": {"name": "r²SCAN", "program": "The DFT code and BoltzTraP2 26.3.1", "known_error": "In our tests on 28 metals, its plasma frequencies missed the measured ones by 13% in the median and were mostly too high, most of all in the magnets Fe and FeSn, at 1.7 and 2.6 times the measured."}, "notes": ["BoltzTraP2 interpolated the bands from 276 irreducible k-points. The sums over the Fermi surface are at 300 K, without spin–orbit coupling. The plasma frequency is Drude's, unscreened. All electrons are taken to have one mean free path λ, which isn't calculated. Correlations that make electrons heavier are left out."], "values": {"plasma_frequency_eV": 5.09, "rms_fermi_velocity_1e5_m_per_s": 6.74, "resistivity_times_mean_free_path_1e-16_ohm_m2": 13.1, "lowest_plasma_frequency_eV": 3.41, "highest_plasma_frequency_eV": 5.75, "resistivity_times_mean_free_path_along_best_axis_1e-16_ohm_m2": 9.86, "resistivity_times_mean_free_path_along_worst_axis_1e-16_ohm_m2": 37.7}, "structure": {"cell": {"a": 4.266, "c": 10.16}, "sites": [["Sr", "2g", 0, 0.5, 0.2547], ["Pd", "1a", 0, 0, 0], ["Pd", "2g", 0, 0.5, 0.6237], ["Pt", "1b", 0.5, 0.5, 0], ["Si", "1c", 0.5, 0.5, 0.5], ["Si", "1d", 0, 0, 0.5], ["Si", "2g", 0, 0.5, 0.877]], "relaxed_in": "r²SCAN", "starting_structure": "a calculated one from the Alexandria database"}, "ground_state": {"method": "r²SCAN", "program": "dft", "energy_above_hull_meV_per_atom": 37, "magnetic_order": "none"}, "notes_on_the_results": {"notes": ["The plasma frequency is 5.75 eV in the ab plane and 3.41 along c, with a root mean square of 5.09. On their own k-mesh, these sums have 0.40 states per eV and atom at the Fermi level.", "The resistivity times λ is 9.86 × 10⁻¹⁶ Ω m² in the ab plane and 37.7 along c, with a harmonic mean of 13.1."]}, "run_times": {"this_property": ["r²SCAN single point with band energies (10 atoms, 256 k-points, bands at 50 k-points): 30 s on 4 vCPUs (AMD EPYC).", "r²SCAN single point with band energies, 4 runs (10 atoms, 256 k-points): from 13 s (bands at 126 k-points) to 18 s (bands at 320 k-points) on 16 vCPUs (AMD EPYC), summing to 65 s.", "BoltzTraP2, band interpolation and Boltzmann transport, 3 runs (10 atoms, 7 bands): from 7 s (50 irreducible k-points) to 10 s (126 irreducible k-points) on 4 vCPUs (AMD EPYC), summing to 26 s.", "Together these used 21 vCPU-minutes."]}}